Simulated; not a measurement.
{"compound": "Ni(C14H14)", "formula": "C14H14Ni", "g_per_mol": 241.0, "ligands_with_charges_guessed_from_their_bond_lengths": {"C14H14": "C(=CCc1cc[cH-]c1)Cc1cc[cH-]c1, bound by 10 C"}, "crystal": "The start is a measured structure (at 100 K, Buchowicz et al., 2006, doi:10.1021/om060423v; COD 4074123). As it's used here, it's in P2_1/c and is made of molecules, with 8 C14H14Ni in a primitive cell.", "method": "Plane-wave PAW DFT in VASP 6.6.1, at 520 eV, without spin–orbit coupling. rev-vdW-DF2 relaxed the crystal, with its cell and in its starting symmetry unless a mode at Γ proved clearly unstable, and the free molecule. r²SCAN-D4, r²SCAN+rVV10 and, in all but the dearest crystals, PBE0-D4 are single points on those structures. The compound is taken to stay this crystal and to evaporate whole: melting, other crystal forms, the loss of a ligand and decomposition weren't calculated, so a value doesn't show that it can be sublimed. Each molecule is in a cube that keeps it over 9 Å from its images, with a dipole correction. The crystal's k-mesh is 2×2×1 for its energies, in a primitive cell of 10.9×13.8×14.8 Å, and repeats over at least 10.5 Å for its relaxation. PBE0's exact exchange is cut off at 7 Å in both phases. No larger or smaller molecule was tried in the vapour. Its vibrations weren't calculated, so it has no vapour pressure, and the crystal's stability is untested.", "known_errors": ["In a check against measurements, rev-vdW-DF2 met our marks for enthalpies and temperatures, but missed our mark for changes between like compounds. They're mostly halides, carbonyls, cyclopentadienyls and β-diketonates, with no amide or alkoxide. Some vibrations, single points and gases' shapes were redone after its first scores.", "On 69 measured crystals the enthalpy's mean error was 13% in rev-vdW-DF2, 13% in r²SCAN-D4, 19% in r²SCAN+rVV10 and 11% in PBE0-D4, with biases of +8%, +3%, +17% and +3%. Part of that is the measurements', as two of one compound differ by 13% on average, in the 39 that have several. In rev-vdW-DF2 the change between 92 like pairs was off by 14 kJ/mol (81% of its mean size), with the right sign in 40 of the 53 changes of 10 kJ/mol or more.", "On 29, the kelvins at which a measured pressure is reached were off by 8%, 12%, 8% and 12%, in that order of methods, and the pressures by a mean 1.0, 1.6, 1.0 and 1.7 powers of ten. For the 16 metal-organics, hypothetical packings included, log10 of the calculated pressure over the measured one averaged +1.2, +1.9, +0.1 and +2.4, and 9 M(acac)3's entropies of sublimation were 12 to 20% too high, which r²SCAN+rVV10's high enthalpies offset.", "Hypothetical packings were off by 24% in 25 enthalpies and 15% in 6 temperatures, in rev-vdW-DF2. The worst temperature, ZrBr4's, was off by -44%.", "A second DFT program, our DFT code, repeated 44 early crystals' static energies on the same structures. It differed by a mean 1.5% in r²SCAN+rVV10, but was always lower in rev-vdW-DF2: by 4 to 7% for compounds with carbon, and by up to 18% for halides.", "In small crystals, 680 eV (six tested) or finer grids (five) moved the static energies by 0.6% at most. Another 3 Å on the least vacuum and the mesh's least repeat (eleven) moved them by up to 0.3%, or 2% in SbI3. A larger cell for the vibrations moved six crystals' entropies by up to 1.6%, and their lowest optical modes by up to 7%, but in 39 whose first cell had forces of over 0.04 eV/Å it moved the entropy by up to 6%, and in 17 of those a low mode by 10 to 58%. ", "For a random 30 early molecules of over 35 atoms, a longer search of the gas's shapes, from another seed, gained at most 0.6 kJ/mol (0.3% of the static energy). "], "spin": {"net_unpaired_electrons": "2", "about": "The lowest that was found in r²SCAN, for the molecule in its starting shape. It's held in both phases, with the crystal's molecules parallel.", "others_in_kJ_per_mol_above_it": {"0": 92}}, "sublimation": [{"change": "Ni(C14H14), crystal → Ni(C14H14), gas", "static_energy_kJ_per_mol": {"rev-vdW-DF2": 102.2, "r²SCAN-D4": 92.9, "r²SCAN+rVV10": 107.0, "PBE0-D4": 90.1, "range": "16.9 kJ/mol, 17% of their mean size"}, "enthalpy_at_298_K_kJ_per_mol_guessed_as_2RT_less": {"rev-vdW-DF2": 97.3, "r²SCAN-D4": 88.0, "r²SCAN+rVV10": 102.0, "PBE0-D4": 85.1, "range": "16.9 kJ/mol, 18% of their mean size"}}], "parts_of_the_first_static_energy_kJ_per_mol": {"parting_the_rigid_molecules_in_rev-vdW-DF2": 103.2, "their_relaxing_in_the_gas_in_rev-vdW-DF2": -1.0, "the_D4_term_of_r²SCAN-D4": 59.3, "the_D4_term_of_PBE0-D4": 98.2}, "in_rev-vdW-DF2": {"mean_bonds_Å": {"measured": {"Ni–C": 2.177}, "relaxed_crystal": {"Ni–C": 2.169}, "gas": {"Ni–C": 2.167}}, "crystal": {"density_g_per_cm3": 1.548, "short_contacts_between_molecules_Å": {"C···H": 2.64, "H···H": 2.23, "C···C": 3.46, "Ni···C": 4.09}, "space_group": "P2_1/c", "hall_symbol": "-P 2ybc", "cell_Å_and_degrees": [10.901, 14.773, 13.776, 90.0, 111.236, 90.0], "fractional_sites": "Ni 0.4960 0.6092 0.7474; Ni 0.9969 0.6386 0.7497; C 0.6294 0.3926 0.7277; C 0.6393 0.3918 0.8276; C 0.5084 0.4198 0.6366; C 0.5300 0.4175 0.8656; C 0.4097 0.6664 0.5908; C 0.5497 0.6737 0.6268; C 0.4301 0.6631 0.8664; C 0.5698 0.6712 0.9016; C 0.3770 0.5725 0.5878; C 0.6029 0.5840 0.6459; C 0.3976 0.5689 0.8509; C 0.6234 0.5822 0.9075; C 0.4963 0.5211 0.6224; C 0.5174 0.5185 0.8759; C 0.8563 0.8567 0.6708; C 0.8667 0.8561 0.7708; C 0.9650 0.8304 0.6324; C 0.9874 0.8280 0.8617; C 0.9243 0.5767 0.5954; C 0.0641 0.5848 0.6316; C 0.9425 0.5743 0.8701; C 0.0825 0.5807 0.9062; C 0.8704 0.6658 0.5887; C 0.0964 0.6790 0.6472; C 0.8903 0.6643 0.8512; C 0.1163 0.6745 0.9092; C 0.9765 0.7294 0.6215; C 0.9977 0.7267 0.8751; H 0.7167 0.3750 0.7097; H 0.7343 0.3736 0.8874; H 0.5107 0.3881 0.5646; H 0.4185 0.3943 0.6472; H 0.5469 0.3851 0.9418; H 0.4349 0.3913 0.8114; H 0.3401 0.7224 0.5720; H 0.6061 0.7362 0.6383; H 0.3608 0.7190 0.8520; H 0.6257 0.7341 0.9194; H 0.2782 0.5447 0.5663; H 0.7070 0.5666 0.6759; H 0.2986 0.5405 0.8230; H 0.7271 0.5657 0.9283; H 0.7614 0.8754 0.6112; H 0.7798 0.8743 0.7891; H 0.9485 0.8632 0.5565; H 0.0606 0.8559 0.6867; H 0.0776 0.8529 0.8512; H 0.9857 0.8596 0.9340; H 0.8687 0.5137 0.5780; H 0.1335 0.5290 0.6465; H 0.8853 0.5121 0.8584; H 0.1514 0.5243 0.9254; H 0.7664 0.6821 0.5666; H 0.1954 0.7074 0.6758; H 0.7864 0.6824 0.8212; H 0.2154 0.7017 0.9304"}, "gas": {"Ni(C14H14)": {"search": "The learned potential OrbMol-v2 relaxed 8 shaken starts, with any groups turned, and no other isomer tried. DFT relaxed the shape that it has in the crystal's start, and the potential's lowest. They ended within 0.3 kJ/mol.", "ligand_atoms_at_bonding_distance": "Ni has 10 C", "dipole_D_in_r²SCAN": 0.32, "structure_Å": "Ni -0.092 0.188 0.717; C 1.151 -0.923 -2.468; C -0.093 -1.422 -2.497; C 1.514 0.484 -2.054; C -1.344 -0.662 -2.122; C 1.325 1.621 1.549; C 1.844 0.303 1.714; C -2.140 0.231 1.467; C -1.610 -1.083 1.633; C 1.161 1.854 0.150; C 1.998 -0.276 0.418; C -2.125 0.536 0.072; C -1.268 -1.586 0.340; C 1.571 0.680 -0.559; C -1.581 -0.585 -0.633; H 1.980 -1.585 -2.739; H -0.223 -2.468 -2.791; H 2.490 0.752 -2.497; H 0.782 1.202 -2.466; H -2.216 -1.136 -2.608; H -1.295 0.369 -2.516; H 1.086 2.320 2.347; H 2.070 -0.182 2.661; H -2.482 0.889 2.262; H -1.477 -1.605 2.577; H 0.764 2.759 -0.308; H 2.341 -1.287 0.206; H -2.445 1.472 -0.383; H -0.810 -2.551 0.131"}}}, "run_times": ["r²SCAN single point on a molecule, to choose its spin, in VASP, 2 runs (29 atoms): 76 to 108 s each on 16 vCPUs (AMD EPYC).", "rev-vdW-DF2 relaxation of a crystal and its cell in VASP (232 atoms): 3,665 s on 32 vCPUs (Intel Xeon).", "single points on a crystal, up to r²SCAN+rVV10, in VASP (232 atoms): 2,810 s on 32 vCPUs (Intel Xeon).", "single points on a crystal, up to PBE0, in VASP (232 atoms): 31,723 s on 32 vCPUs (Intel Xeon).", "rev-vdW-DF2 single point on a molecule in its crystal's shape, in VASP, 2 runs (29 atoms): 101 to 127 s each on 16 vCPUs (AMD EPYC).", "a search of a molecule's shapes, with the learned potential OrbMol-v2 (29 atoms): 28 s on 8 vCPUs (AMD EPYC).", "rev-vdW-DF2 relaxation of a molecule in VASP, 2 runs (29 atoms): 680 to 947 s each on 16 vCPUs (AMD EPYC, Intel Xeon).", "single points on a molecule, up to r²SCAN+rVV10, in VASP (29 atoms): 429 s on 16 vCPUs (Intel Xeon).", "single points on a molecule, up to PBE0, in VASP (29 atoms): 240 s on 16 vCPUs (Intel Xeon)."]}